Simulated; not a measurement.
{"formula": "SrTiH5", "space_group": "Pnma", "property": "relaxed structure and formation energy", "method": {"name": "r²SCAN", "program": "dft", "known_error": "On compounds other than oxides and halides in our tests, it missed measured formation enthalpies by 0.06 eV per atom and volumes by 1.6% on average. Its competing phases and elements may have used any of our builds. Put on one zero, their energies agreed within 0.13 meV per atom in nine of ten, but about one magnetic run in fifty ended in another state."}, "notes": ["A learned potential took the relaxation's first steps, and DFT finished it. No distortion of lower symmetry was looked for, except any that an order of spins or orbitals brings, so the crystal may be unstable against one.", "The hull is built from a list of measured and predicted phases of these elements, in the same method. Most of those were relaxed by a learned potential and then loosely by DFT, which in a few left the potential's cell as it was.", "In our tests the cohesive energies of 22 transition metals missed by 0.4 eV per atom on average, and a compound carries its elements' errors in proportion.", "The formation energy leaves out zero-point energy, which matters with so much hydrogen.", "A label such as H1 counts that element's sites, in the structure's order.", "The formation energy is relative to fcc Sr (ferromagnetic in r²SCAN, unlike the real metal; the moments lower that metal by about 8 meV per Sr atom), ω-Ti (lower in r²SCAN than its usual form) and H₂ molecules.", "Our list of phases has no other structure of this formula, so none was compared.", "A non-collinear magnetic order, of which none was calculated, may be lower.", "Its gap is called direct or indirect in the zone of the magnetic cell, which is twice as large as the crystal's primitive cell and folds its bands.", "r²SCAN can choose the wrong magnetic order, or give one to a crystal that really has none."], "caution": "Some of these results are doubtful; see the notes after them.", "structure": {"cell": {"a": 4.692, "b": 5.191, "c": 12.241}, "sites": [["Sr", "4c", 0.2378, 0.25, 0.0989], ["Ti", "4c", 0.2377, 0.25, 0.8025], ["H", "4c", 0.3403, 0.25, 0.651], ["H", "8d", 0.0059, 0.5023, 0.7406], ["H", "8d", 0.249, 0.0171, 0.9198]], "relaxed_in": "r²SCAN", "before_relaxation": {"source": "a guess, made by putting other elements into another crystal's structure, and relaxing or resizing it with learned potentials", "space_group": "Pnma", "cell": {"a": 4.517, "b": 5.203, "c": 12.302}, "sites": [["Sr", "4c", 0.2461, 0.25, 0.0988], ["Ti", "4c", 0.2392, 0.25, 0.804], ["H", "4c", 0.3173, 0.25, 0.6545], ["H", "8d", 0.0004, 0.5061, 0.7431], ["H", "8d", 0.2469, 0.0163, 0.9209]]}}, "values": {"formation_energy_eV_per_atom": -0.546, "energy_above_hull_meV_per_atom": 0, "cohesive_energy_eV_per_atom": 3.14, "band_gap_eV": 0.67, "gap_is_direct": false, "least_direct_gap_eV": 0.72, "density_g_per_cm3": 3.13, "volume_Å3_per_atom": 10.65, "magnetic_order": "antiferromagnetic", "kind_of_order_is_decided_in_this_method": true, "net_moment_μB_per_formula_unit": 0.0, "dimensions_of_bonding": 3, "is_polar": false, "nearest_neighbours_Å": {"Ti–H": 1.86, "Sr–H": 2.47}, "neighbours": {"Sr": "12 H at 2.47 to 2.79 Å", "Ti": "8 H at 1.86 to 1.95 Å", "H1": "2 Ti at 1.92 and 1.95 Å (88° apart) and 2 Sr at 2.70 Å", "H2": "2 Ti at 1.86 and 1.89 Å (91° apart) and 2 Sr at 2.47 and 2.61 Å", "H3": "1 Ti at 1.88 Å and 3 Sr (1 at 2.50, 1 at 2.68 and 1 at 2.79 Å)"}, "shortest_distances_of_other_pairs_Å": {"Ti–Ti": 2.67, "Sr–Ti": 3.6}, "lowest_mixture_of_other_formulas": [{"formula": "SrH2", "space_group": "Pnma", "share_of_atoms": 0.429, "formation_energy_eV_per_atom": -0.661, "structure_is_from": "the Materials Project"}, {"formula": "TiH2", "space_group": "I4/mmm", "share_of_atoms": 0.429, "formation_energy_eV_per_atom": -0.544, "structure_is_from": "the Materials Project"}, {"formula": "H2", "share_of_atoms": 0.143}], "energy_above_that_mixture_meV_per_atom": -29}, "notes_on_the_results": {"notes": ["Through its 12 H, Sr shares faces with 4 Ti, edges with 8 Sr and 3 Ti, and corners with 2 Sr. Through its 8 H, Ti shares faces with 4 Sr and 2 Ti, and edges with 3 Sr.", "Without a U, the gap in r²SCAN of a compound with moments on an open d shell can be several times too narrow."]}, "run_times": {"relaxation_and_ground_state": ["The learned potential PET-MAD, first guess at the structure, which DFT may not use (28 atoms): 14 s on 4 vCPUs (AMD EPYC).", "r²SCAN single point (28 atoms, 32 k-points, spin-polarised): 13 s on 4 vCPUs (AMD EPYC).", "r²SCAN single point, 18 runs: from 4 s (28 atoms, 120 k-points, light settings) to 37 s (56 atoms, 72 k-points, spin-polarised, light settings) on 16 vCPUs, summing to 6.0 min.", "r²SCAN relaxation, 3 runs: from 13 s (28 atoms, 144 k-points, 6 steps) to 31 s (28 atoms, 144 k-points, spin-polarised, 6 steps) on 16 vCPUs, summing to 68 s.", "r²SCAN single point with band energies, 3 runs (56 atoms, 72 k-points, spin-polarised): from 50 s (bands at 132 k-points) to 3.0 min (bands at 46 k-points) on 16 vCPUs, summing to 5.1 min.", "Together these used 3.3 vCPU-hours."]}}